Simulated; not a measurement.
{"formula": "TlIn4Br5", "space_group": "Immm", "property": "orbital make-up of the electronic states", "method": {"name": "r²SCAN+rVV10, with Löwdin's projections of the states", "program": "our DFT code", "known_error": "In our tests on 61 crystals, our DFT code and VASP agreed within 0.05 eV on a centre and 1 point on a share nine times in ten, but another choice of orbitals often changes a share by 10 to 60% of itself, and typically moves a centre by 0.1 eV, or by 0.3 for an early metal's d and 0.7 for a metal's p."}, "notes": ["Our DFT code projects the states on free atoms' orbitals, made orthogonal by Löwdin's method, and our own script averages over energy, so counts and shares are approximate.", "A shell's centre is the mean energy of the middle 80% of its filled states, over all its element's atoms, and its marks are the means around their 10% and 90% points. Its count includes its share of the bonds, so a formally empty shell has one too.", "Energies are from the valence-band top, and states are counted down to −17 eV. A shell may have gaps between its marks, so its centre is a mean and needn't be a level. Weight in a distant band can pull a mark far out, and the centre too.", "The shares of the highest filled and the lowest empty state are means over any states that are degenerate with them. Those within 0.3 eV can differ, since a flatter band nearby can outweigh that state.", "The rest of the states lies in shells that aren't named, such as most elements' outer s, or in no orbital, as between the atoms.", "These states are calculated without spin–orbit coupling, which would split Br 4p, In 5p and Tl 6p.", "The remaining notes are on the crystal's structure and ground state.", "Without spin–orbit coupling, the gap in r²SCAN+rVV10 of a halide of Tl or Pb is typically about 10% too narrow."], "values": {"filled_shells": {"Tl 6s": {"electrons_per_atom": 2.0, "centre_eV": -4.84, "lower_mark_eV": -6.0, "upper_mark_eV": -1.7}, "Tl 6p": {"electrons_per_atom": 0.8, "centre_eV": null, "lower_mark_eV": null, "upper_mark_eV": -2.0}, "In 5s": {"electrons_per_atom": 1.9, "centre_eV": -3.13, "lower_mark_eV": -5.3, "upper_mark_eV": -0.7}, "In 5p": {"electrons_per_atom": 0.8, "centre_eV": null, "lower_mark_eV": null, "upper_mark_eV": -1.8}, "Br 4p": {"electrons_per_atom": 5.3, "centre_eV": -3.2, "lower_mark_eV": -4.9, "upper_mark_eV": -1.5}}, "shares_within_0.3_eV_of_the_valence_band_top_percent": {"In 5s": 48, "Br 4p": 46, "In 5p": 4, "Tl 6s": 1, "Tl 6p": 1, "the rest": 1}, "shares_within_0.3_eV_of_the_conduction_band_bottom_percent": {"In 5p": 66, "Tl 6p": 16, "Br 4p": 3, "In 5s": 1, "the rest": 14}, "shares_of_the_highest_filled_state_percent": {"In 5s": 49, "Br 4p": 48, "Tl 6s": 2, "the rest": 1}, "shares_of_the_lowest_empty_state_percent": {"In 5p": 69, "Tl 6p": 16, "the rest": 15}}, "structure": {"cell": {"a": 4.644, "b": 6.562, "c": 23.172}, "sites": [["Tl", "2a", 0, 0, 0], ["In", "4i", 0, 0, 0.2008], ["In", "4i", 0, 0, 0.4002], ["Br", "2d", 0.5, 0, 0.5], ["Br", "4j", 0.5, 0, 0.1013], ["Br", "4j", 0.5, 0, 0.3006]], "relaxed_in": "r²SCAN+rVV10", "starting_structure": "a calculated one from the Alexandria database"}, "ground_state": {"method": "r²SCAN+rVV10", "program": "our DFT code", "energy_above_hull_meV_per_atom": 68, "magnetic_order": "none"}, "notes_on_the_results": {"notes": ["Part of Tl 6p lies far down, among the s bands, which pull its lower mark down to −15.4 eV, and can pull its centre too, which comes out at −5.07 eV, so neither is given as a value.", "Part of In 5p lies far down, among the s bands, which pull its lower mark down to −15.4 eV, and can pull its centre too, which comes out at −4.90 eV, so neither is given as a value."]}, "run_times": {"this_property": ["Our DFT code, r²SCAN+rVV10 single point with density of states (10 atoms, 6×6×6 k-mesh, 12×12×12 k-mesh for the density of states): 23 s on 16 vCPUs (AMD EPYC)."]}}